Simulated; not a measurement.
{"formula": "Ba3Ti3O8", "space_group": "P-1", "property": "Bader charges", "method": {"name": "r²SCAN+U (U = 1.4 eV on Ti), with Bader's analysis of the density", "program": "our DFT code", "known_error": "In our tests on over 100 crystals, our DFT code's and VASP's mean charges of an element differed by 0.01 e in the median, and by about 0.3 e at most, in perchlorates, where our DFT code's match a calculation with all the electrons."}, "notes": ["Sites are numbered by element in the order of the structure's list, and are given only where an element's atoms differ by 0.05 e or more.", "A Bader charge is not an oxidation state: in a salt it's usually smaller, and in an alloy it also counts how the atoms share the space.", "Our own script averages the atoms' charges, and gives any maximum of the density on a bond between two like atoms of a non-metal or metalloid to those atoms.", "The remaining notes are on the crystal's structure and ground state.", "r²SCAN+U can choose the wrong magnetic order, or give one to a crystal that really has none.", "A U can give moments to a compound with one d electron that really has none, as it does the metal SrVO₃, and VO₂, whose ions really pair.", "With a U, an order of the d orbitals can distort a crystal far more than it really does."], "caution": "The crystal's structure or ground state is in some doubt; see the notes after the results.", "structure": {"cell": {"a": 5.642, "b": 5.744, "c": 6.998, "alpha": 87.88, "beta": 89.24, "gamma": 61.1}, "sites": [["Ba", "1a", 0, 0, 0], ["Ba", "2i", 0.3364, 0.3288, 0.6694], ["Ti", "1b", 0, 0, 0.5], ["Ti", "2i", 0.3194, 0.3631, 0.1847], ["O", "1c", 0, 0.5, 0], ["O", "1e", 0.5, 0.5, 0], ["O", "2i", 0.1682, 0.6586, 0.335], ["O", "2i", 0.1685, 0.161, 0.3252], ["O", "2i", 0.3476, 0.8353, 0.6795]], "relaxed_in": "r²SCAN+U (U = 1.4 eV on Ti)", "starting_structure": "a calculated one from the Materials Project"}, "values": {"mean_charges_e": {"Ba": 1.52, "Ti": 2.07, "O": -1.35}, "charges_of_unlike_sites_e": {"O1": -1.38, "O2": -1.36, "O3": -1.31, "O4": -1.36, "O5": -1.35}, "mean_basin_volumes_Å3": {"Ba": 21.9, "Ti": 9.5, "O": 13.0}}, "ground_state": {"method": "r²SCAN+U", "program": "our DFT code", "energy_above_hull_meV_per_atom": 23, "magnetic_order": "antiferromagnetic"}, "notes_on_the_results": {"notes": ["The remaining notes are on the crystal's structure and ground state.", "The crystal's relaxation began in space group C2/m with 14 atoms in the primitive cell, and didn't keep that symmetry.", "The lowest calculated mixture of competing phases rests on the fitted energy of Ti, with which that metal's compounds are usually off by 0.1 eV for each of its atoms, and seldom by over 0.3. Alloys and other metal-rich compounds of Ti are left out in r²SCAN+U, and one of them might lower the mixture."]}, "run_times": {"this_property": ["Our DFT code, r²SCAN+U single point with Bader charges (28 atoms, 240 k-points, spin-polarised): 3.4 min on 16 vCPUs (AMD EPYC)."]}}